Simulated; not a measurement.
{"material": "amorphous Hf₀.₉Zr₀.₁O₂ on 4H-SiC", "family": "amorphous insulators on GaN and silicon carbide", "design": {"channel": "4H-SiC", "host": "Hf", "guest": "Zr", "share": 0.1, "nitrogen": 0}, "what": "one cell of amorphous Hf₀.₉Zr₀.₁O₂", "formula": "Hf30Zr3O66", "method": "Quenched from the melt with the learned potential PET-MAD, which also gave the vibrations, and relaxed with its cell in r²SCAN (our DFT code). The gap with vibrations is from one snapshot, so its difference from the gap at rest is noisy. A gap is at Γ. It passes over one filled level for every 20 anions, and up to as many empty ones that are spread over fewer than ten atoms. The optical permittivity is from r²SCAN in VASP.", "check_against_measurements": {"summary": "Barriers for holes were compared with 18 photoemission values from three groups, mostly of simple oxides on GaN. A change of insulator within one group's values was 0.63 eV off, against 1.03 eV for predicting no change, but among the metal oxides alone it was hardly better than predicting no change. Barriers for electrons failed the same check (1.6 eV off, no better than no change), and oxynitrides, the interface's own dipole and the other properties are unchecked.", "properties": {"barrier for holes": {"bar": "missed, with an error in a change of 0.63 eV, where 0.5 was allowed and predicting no change gives 1.03", "least_change_taken_as_resolved": "0.65 eV"}}, "failed": {"barrier for electrons": "an error in a change of 1.63 eV, against a bar of 0.50 and 1.60 for predicting no change"}}, "known_limit": "Against 12 measured cases on GaN and SiC, ten of this method's conduction edges were within about 0.8 eV, as often high as low. MgO's was about 3 eV too low, and that of an oxide of Al and Ti 1.5 eV too high. So a change in the barrier for electrons between insulators was no better than predicting none.", "caveats": ["By our own rule, a cell is partly crystallised if its cations' strongest Bragg peak is over half a perfect crystal's. Glassy ones have 0.15 to 0.4 of it, and some lie between.", "The hybrid's gaps of these glasses can miss those of real films by about 2 eV either way. Silica's is 9.9 eV against a measured 8.9 (Afanas'ev and Stesmans, 2000), and MgO's barriers on GaN are 2.3 eV for holes and 0.1 for electrons, against a measured 1.2 and 2.8 (Supardan and colleagues, 2019)."], "quench_ps": 13.8, "partly_crystallised": false, "density_g_cm3": 8.143, "optical_permittivity_zz": 3.952, "gap_ev": {"r2scan": 4.654, "hse06": 5.733, "dielectric_dependent_pbe0": 6.52, "dielectric_dependent_pbe0_with_vibrations": 6.217}, "cations": {"Hf": {"anions_around": 6.367, "median_bond_angstrom": 2.101}, "Zr": {"anions_around": 6.333, "median_bond_angstrom": 2.094}}, "largest_force_left_ev_angstrom": 0.031, "structure_from_learned_potential": {"lattice_angstrom": [[11.124, 0.0, 0.0], [0.0, 11.124, 0.0], [0.0, 0.0, 11.124]], "sites_fractional": [["O", 0.4771, 0.299, 0.8244], ["O", 0.3371, 0.4108, 0.655], ["O", 0.0819, 0.3694, 0.5404], ["Hf", 0.7164, 0.382, 0.3437], ["Hf", 0.5861, 0.8924, 0.4545], ["O", 0.2143, 0.6091, 0.6188], ["Hf", 0.0695, 0.7201, 0.6456], ["Hf", 0.7963, 0.0638, 0.0087], ["O", 0.6056, 0.8339, 0.642], ["O", 0.665, 0.7343, 0.4096], ["Hf", 0.4321, 0.7527, 0.9531], ["O", 0.9608, 0.8674, 0.7006], ["O", 0.517, 0.7272, 0.1031], ["Hf", 0.3274, 0.0383, 0.4606], ["O", 0.5429, 0.2907, 0.3518], ["O", 0.2452, 0.6931, 0.2875], ["O", 0.6522, 0.1517, 0.9219], ["Zr", 0.2166, 0.5118, 0.2485], ["O", 0.1322, 0.9294, 0.8377], ["O", 0.2913, 0.0306, 0.6563], ["Hf", 0.2267, 0.0026, 0.9656], ["Hf", 0.662, 0.6049, 0.5235], ["O", 0.4018, 0.221, 0.5379], ["O", 0.9883, 0.5455, 0.6463], ["O", 0.7599, 0.2148, 0.4074], ["O", 0.4873, 0.8538, 0.2929], ["O", 0.5071, 0.0599, 0.4154], ["O", 0.1793, 0.9373, 0.1291], ["Hf", 0.0962, 0.7971, 0.3667], ["O", 0.5265, 0.6436, 0.8381], ["Hf", 0.4041, 0.2707, 0.2373], ["O", 0.0199, 0.7372, 0.0416], ["Hf", 0.8295, 0.024, 0.6759], ["O", 0.2503, 0.9172, 0.3444], ["Hf", 0.9131, 0.5906, 0.1443], ["Hf", 0.3643, 0.2141, 0.7209], ["Hf", 0.4389, 0.927, 0.7078], ["O", 0.7849, 0.7108, 0.1552], ["O", 0.3684, 0.0709, 0.8659], ["Hf", 0.8764, 0.5382, 0.8105], ["O", 0.8793, 0.2124, 0.9572], ["O", 0.2773, 0.7089, 0.0378], ["Hf", 0.035, 0.0476, 0.1693], ["Hf", 0.1496, 0.4321, 0.6969], ["Hf", 0.8469, 0.054, 0.3719], ["Hf", 0.9837, 0.5177, 0.4543], ["O", 0.0754, 0.417, 0.3254], ["O", 0.7924, 0.9438, 0.8437], ["O", 0.819, 0.7116, 0.8831], ["O", 0.8081, 0.4862, 0.467], ["O", 0.6493, 0.9602, 0.0734], ["O", 0.1617, 0.1216, 0.5134], ["O", 0.5245, 0.0906, 0.6815], ["O", 0.9436, 0.0284, 0.5307], ["O", 0.9285, 0.5283, 0.9793], ["O", 0.0213, 0.6316, 0.293], ["Hf", 0.3328, 0.8322, 0.2041], ["Hf", 0.1438, 0.2609, 0.4002], ["O", 0.303, 0.3964, 0.3872], ["O", 0.1921, 0.2565, 0.7668], ["Hf", 0.5139, 0.0547, 0.9847], ["O", 0.0133, 0.3961, 0.8147], ["O", 0.0456, 0.6802, 0.8213], ["O", 0.1441, 0.8565, 0.5429], ["O", 0.743, 0.4258, 0.8243], ["O", 0.3436, 0.7755, 0.7734], ["O", 0.8504, 0.0873, 0.182], ["O", 0.596, 0.3399, 0.6], ["O", 0.4894, 0.578, 0.5845], ["O", 0.1282, 0.1467, 0.0151], ["O", 0.9555, 0.9729, 0.0152], ["O", 0.3848, 0.9199, 0.0396], ["O", 0.5389, 0.885, 0.8671], ["O", 0.7175, 0.9402, 0.3169], ["O", 0.9887, 0.9225, 0.2995], ["O", 0.9839, 0.1101, 0.747], ["O", 0.9875, 0.7019, 0.4876], ["Hf", 0.031, 0.2277, 0.875], ["Hf", 0.9575, 0.8356, 0.8945], ["O", 0.7485, 0.1819, 0.6768], ["O", 0.4544, 0.1628, 0.1081], ["O", 0.114, 0.5051, 0.1048], ["O", 0.2466, 0.5316, 0.8413], ["Hf", 0.6039, 0.1698, 0.5261], ["O", 0.7147, 0.0115, 0.5272], ["Hf", 0.1367, 0.6153, 0.9704], ["Hf", 0.4482, 0.4054, 0.5017], ["Zr", 0.6703, 0.7581, 0.795], ["Hf", 0.1014, 0.0063, 0.6438], ["O", 0.2817, 0.166, 0.3147], ["O", 0.0218, 0.165, 0.3094], ["O", 0.3424, 0.4168, 0.1608], ["O", 0.4161, 0.8869, 0.5322], ["Hf", 0.6496, 0.2854, 0.7878], ["O", 0.8137, 0.4524, 0.2179], ["O", 0.7473, 0.6312, 0.6822], ["Zr", 0.652, 0.8164, 0.1942], ["Hf", 0.3692, 0.5998, 0.7202], ["O", 0.5855, 0.4964, 0.3978]]}, "structure_after_r2scan": {"lattice_angstrom": [[11.059, -0.152, -0.061], [-0.152, 10.956, 0.131], [-0.061, 0.131, 11.254]], "sites_fractional": [["O", 0.4789, 0.3057, 0.8155], ["O", 0.3338, 0.4094, 0.6494], ["O", 0.0799, 0.3702, 0.5392], ["Hf", 0.7108, 0.3883, 0.3377], ["Hf", 0.5823, 0.8907, 0.4563], ["O", 0.2154, 0.6109, 0.6198], ["Hf", 0.0746, 0.7237, 0.6464], ["Hf", 0.7976, 0.0597, 0.0074], ["O", 0.6095, 0.847, 0.6514], ["O", 0.6708, 0.7358, 0.4239], ["Hf", 0.4305, 0.7385, 0.9604], ["O", 0.9629, 0.8685, 0.7016], ["O", 0.5349, 0.7169, 0.095], ["Hf", 0.3233, 0.0371, 0.4667], ["O", 0.5397, 0.2916, 0.3461], ["O", 0.2411, 0.6933, 0.295], ["O", 0.6498, 0.1471, 0.9201], ["Zr", 0.222, 0.5142, 0.2405], ["O", 0.1326, 0.9367, 0.8432], ["O", 0.2921, 0.0311, 0.6592], ["Hf", 0.2295, 0.0069, 0.9697], ["Hf", 0.6674, 0.5957, 0.5284], ["O", 0.4025, 0.223, 0.5349], ["O", 0.9874, 0.545, 0.6466], ["O", 0.7587, 0.2199, 0.4007], ["O", 0.4874, 0.842, 0.2929], ["O", 0.5016, 0.0589, 0.4148], ["O", 0.1801, 0.9399, 0.1329], ["Hf", 0.0937, 0.8004, 0.3683], ["O", 0.5238, 0.6386, 0.8389], ["Hf", 0.4023, 0.2648, 0.2315], ["O", 0.0303, 0.7351, 0.0365], ["Hf", 0.8241, 0.0204, 0.6717], ["O", 0.2519, 0.919, 0.3459], ["Hf", 0.9156, 0.5926, 0.1413], ["Hf", 0.3632, 0.2159, 0.7172], ["Hf", 0.4408, 0.9282, 0.7134], ["O", 0.7959, 0.7209, 0.1565], ["O", 0.3721, 0.0695, 0.8669], ["Hf", 0.8779, 0.5393, 0.809], ["O", 0.8788, 0.2129, 0.9543], ["O", 0.2798, 0.6828, 0.0524], ["Hf", 0.0354, 0.0514, 0.1695], ["Hf", 0.1483, 0.4316, 0.6938], ["Hf", 0.8464, 0.0596, 0.3695], ["Hf", 0.9856, 0.5203, 0.4542], ["O", 0.0766, 0.4254, 0.327], ["O", 0.7919, 0.9398, 0.8434], ["O", 0.8206, 0.7075, 0.8853], ["O", 0.8092, 0.486, 0.4616], ["O", 0.6503, 0.9578, 0.0778], ["O", 0.1626, 0.1289, 0.5164], ["O", 0.5257, 0.0992, 0.6823], ["O", 0.9404, 0.0325, 0.5307], ["O", 0.9328, 0.528, 0.9768], ["O", 0.0108, 0.6394, 0.2942], ["Hf", 0.3277, 0.8336, 0.2095], ["Hf", 0.144, 0.2664, 0.3992], ["O", 0.3022, 0.4007, 0.382], ["O", 0.1889, 0.2496, 0.763], ["Hf", 0.5147, 0.0459, 0.9891], ["O", 0.0199, 0.3989, 0.8199], ["O", 0.0478, 0.6804, 0.8197], ["O", 0.1447, 0.8677, 0.5444], ["O", 0.7467, 0.4189, 0.8208], ["O", 0.3424, 0.7729, 0.7758], ["O", 0.8519, 0.0882, 0.1778], ["O", 0.6016, 0.3472, 0.5894], ["O", 0.4918, 0.5788, 0.5845], ["O", 0.1304, 0.1504, 0.0163], ["O", 0.9556, 0.9696, 0.0177], ["O", 0.3805, 0.906, 0.0392], ["O", 0.5375, 0.8815, 0.8735], ["O", 0.7139, 0.9432, 0.3172], ["O", 0.9881, 0.9266, 0.302], ["O", 0.9773, 0.1108, 0.7472], ["O", 0.9902, 0.7042, 0.4905], ["Hf", 0.0312, 0.2261, 0.8748], ["Hf", 0.9609, 0.8356, 0.8947], ["O", 0.7499, 0.1816, 0.6706], ["O", 0.4448, 0.1498, 0.1086], ["O", 0.1033, 0.4992, 0.1109], ["O", 0.2498, 0.5275, 0.8412], ["Hf", 0.6043, 0.1737, 0.5206], ["O", 0.7113, 0.0153, 0.5215], ["Hf", 0.1324, 0.6008, 0.9671], ["Hf", 0.4458, 0.4092, 0.4971], ["Zr", 0.671, 0.7603, 0.8005], ["Hf", 0.0986, 0.015, 0.6471], ["O", 0.2769, 0.1674, 0.3159], ["O", 0.0204, 0.1688, 0.3081], ["O", 0.3396, 0.4121, 0.1553], ["O", 0.4148, 0.8853, 0.5395], ["Hf", 0.6494, 0.2779, 0.7823], ["O", 0.804, 0.4569, 0.2087], ["O", 0.7472, 0.635, 0.686], ["Zr", 0.6563, 0.8118, 0.1994], ["Hf", 0.3739, 0.5979, 0.7211], ["O", 0.5822, 0.5028, 0.3931]]}, "run_times": ["r²SCAN and HSE06 on the channel's crystal in our DFT code (8 atoms): 8 s on 16 vCPUs (Intel Xeon).", "melt, quench and vibrations of the glass with PET-MAD, 6 runs (99 atoms): 1,699 to 2,197 s each on 4 vCPUs (AMD EPYC).", "r²SCAN relaxation of the glass in our DFT code, 6 runs (99 atoms): 256 to 1,039 s each on 16 vCPUs (AMD EPYC, Intel Xeon).", "levels of the glass in our DFT code, once with HSE06 and twice with dielectric-dependent PBE0, 6 runs (99 atoms): 452 to 1,726 s each on 16 vCPUs (AMD EPYC, Intel Xeon).", "melt and quench of the insulator on the channel with PET-MAD, 10 runs (273 atoms): 716 to 1,701 s each on 16 vCPUs (AMD EPYC, Intel Xeon).", "r²SCAN relaxation of the stack in our DFT code, 10 runs (369 atoms): 267 to 666 s each on 16 vCPUs (AMD EPYC, Intel Xeon)."]}